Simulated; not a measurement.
{"formula": "La2Mo2O9", "space_group": "P1", "property": "surface energy and band edges", "of": {"face": "(0 1 1)", "terminations": ["O, with La at 1.15 Å, MoO at 1.34 Å, O at 1.49 Å, O at 1.60 Å, O at 1.72 Å, half a plane of O at 1.92 Å and O at 2.59 Å beneath it as cut", "half a plane of O, with O at 0.97 Å, Mo at 1.51 Å, O at 1.74 Å and La at 2.12 Å beneath it as cut"]}, "method": {"name": "r²SCAN on a slab", "program": "dft"}, "notes": ["The cut isn't flat, but goes round some atoms.", "The cut breaks 14.7 La–O (2.44 to 3.00 Å) bonds per nm², for the two new faces together.", "The slab's two sides differ, so its energy and stress are their means, and any pair of numbers is in the order of the terminations.", "The slab is bare and stoichiometric. A learned potential (PET-OMat) chose its cut.", "The remaining notes are on the crystal's structure and ground state.", "In a wide-gap oxide of Ti, V, Nb, Ta, Mo or W, the gap in r²SCAN is typically 0 to 15% below the measured edge of absorption, by our tests."], "caution": "Some of these results are doubtful; see the notes after them.", "values": {"mean_surface_energy_J_per_m2": null, "ionisation_energy_eV": null, "electron_affinity_eV": null}, "structure": {"cell": {"a": 7.049, "b": 7.21, "c": 7.323, "alpha": 93.56, "beta": 90.48, "gamma": 88.6}, "sites": [["La", "1a", 0, 0, 0], ["La", "1a", 0.2243, 0.4189, 0.3032], ["La", "1a", 0.5139, 0.2349, 0.8321], ["La", "1a", 0.744, 0.7601, 0.5812], ["Mo", "1a", 0.0463, 0.4173, 0.7728], ["Mo", "1a", 0.1914, 0.9126, 0.4744], ["Mo", "1a", 0.5294, 0.7876, 0.0215], ["Mo", "1a", 0.7017, 0.2966, 0.3609], ["O", "1a", 0.0478, 0.0057, 0.6553], ["O", "1a", 0.1965, 0.3296, 0.9676], ["O", "1a", 0.212, 0.0704, 0.3015], ["O", "1a", 0.2578, 0.3506, 0.6272], ["O", "1a", 0.3657, 0.681, 0.1657], ["O", "1a", 0.3533, 0.9614, 0.9479], ["O", "1a", 0.4094, 0.8444, 0.5642], ["O", "1a", 0.5364, 0.256, 0.1753], ["O", "1a", 0.5798, 0.5974, 0.8576], ["O", "1a", 0.5673, 0.4993, 0.4459], ["O", "1a", 0.6667, 0.1195, 0.5116], ["O", "1a", 0.7178, 0.8383, 0.1839], ["O", "1a", 0.7033, 0.9432, 0.8522], ["O", "1a", 0.8563, 0.2843, 0.8597], ["O", "1a", 0.9132, 0.2711, 0.2247], ["O", "1a", 0.9069, 0.4335, 0.5476], ["O", "1a", 1.02, 0.6583, 0.8346], ["O", "1a", 1.0519, 0.7246, 0.3853]], "relaxed_in": "r²SCAN", "starting_structure": "a calculated one from the Materials Project", "slab": {"atoms": 130, "thickness_A": 24.9, "surface_cell": {"a": 7.05, "b": 10.59, "gamma": 88.7}}}, "ground_state": {"method": "r²SCAN", "program": "dft", "energy_above_hull_meV_per_atom": 18, "magnetic_order": "none"}, "notes_on_the_results": {"notes": ["As cut, the slab has an electric field inside, from a polar cut or from charge that passes between its sides, and it wasn't relaxed. Another termination of this face needn't have one. Such a field tilts a slab's levels, and makes its energy depend on its thickness. So its figures are unreliable, and none is given as a value.", "The remaining notes are on the crystal's structure and ground state.", "The crystal's relaxation moved far from the starting structure.", "Another structure of this formula, one built by analogy in space group P-1, lies 18 meV per atom below the crystal."], "on_the_method": {"known_error": "None applies, since it gives no value."}}, "run_times": {"this_property": ["The learned potential PET-OMat, first guess at the structure, which DFT may not use (26 atoms): 12 s on 4 vCPUs (AMD EPYC).", "The learned potential PET-OMat, screening and relaxations of candidate slabs, 6 runs (at most 128 atoms): from 3.0 min (1 face) to 12 min (14 faces) on 16 vCPUs, summing to 36 min.", "r²SCAN single point, 19 runs: from 8 s (26 atoms, 45 k-points) to 15 min (156 atoms, 32 k-points, cell with vacuum) on 16 vCPUs, summing to 56 min.", "r²SCAN single point (26 atoms, 30 k-points): 29 s on 4 vCPUs (AMD EPYC).", "r²SCAN single point with band energies, 2 runs (26 atoms, bands at 1 k-point): 18 s (16 k-points) and 29 s (3×3×3 k-mesh) on 4 vCPUs (AMD EPYC).", "HSE06 single point with band energies (26 atoms, 16 k-points, bands at 1 k-point): 63 s on 16 vCPUs (AMD EPYC).", "Together these used 25 vCPU-hours.", "These runs were for 8 cuts of its faces together."]}}